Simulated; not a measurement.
{"formula": "Cs2Rb3F6", "space_group": "C2/m", "property": "electric field gradients and quadrupole couplings", "method": {"name": "r²SCAN", "program": "dft", "known_error": "In our tests on 74 crystals, none a known magnet or with a U, 83 quadrupole couplings lay typically 10% from the measured ones, but small ones can be far off, and in four salts with nearly degenerate d orbitals Fe's Mössbauer splittings were mostly 1.6 to 3 times too large."}, "notes": ["The gradients are for atoms at rest. Vzz is the tensor's principal value of largest size. A coupling is the size of eQVzz/h, for the isotope's tabulated quadrupole moment Q (Stone, IAEA, INDC(NDS)-0833, 2021). A site's number counts its element's sites in the structure's order.", "The gradients are those of the magnetic state, whose order, uneven filling of the orbitals or slight distortion can give a site a gradient or an asymmetry that the structure's symmetry forbids. Where it makes a site's atoms differ, the largest is given. An NQR line leaves out the hyperfine field of that order, which would split it.", "The remaining notes are on the crystal's structure and ground state.", "r²SCAN can give a metal moments that are too large, or that the real one lacks, and can choose the wrong order."], "caution": "Some of these results are doubtful; see the notes after them.", "structure": {"cell": {"a": 7.185, "b": 12.052, "c": 7.15, "beta": 110.07}, "sites": [["Cs", "4g", 0, 0.1738, 0], ["Rb", "2c", 0, 0, 0.5], ["Rb", "4h", 0, 0.3468, 0.5], ["F", "4i", 0.2287, 0, 0.2624], ["F", "8j", 0.2297, 0.1767, 0.7151]], "relaxed_in": "r²SCAN", "starting_structure": "a calculated one from the Alexandria database"}, "values": {"sites": {"Cs": {"Vzz_1e21_V_per_m2": 4.46, "asymmetry": 0.2, "isotope": "133Cs", "quadrupole_coupling_size_MHz": 0.37, "highest_NQR_line_MHz": 0.079}, "Rb1": {"Vzz_1e21_V_per_m2": -3.24, "asymmetry": 0.88, "Vzz_axis": "towards a neighbouring F", "isotope": "87Rb", "quadrupole_coupling_size_MHz": 10.5, "highest_NQR_line_MHz": 5.86}, "Rb2": {"Vzz_1e21_V_per_m2": 2.36, "asymmetry": 0.45, "Vzz_axis": "along c", "isotope": "87Rb", "quadrupole_coupling_size_MHz": 7.63, "highest_NQR_line_MHz": 3.94}, "F1": {"Vzz_1e21_V_per_m2": 5.67, "asymmetry": 0.31}, "F2": {"Vzz_1e21_V_per_m2": 8.09, "asymmetry": 0.05}}}, "ground_state": {"method": "r²SCAN", "program": "dft", "energy_above_hull_meV_per_atom": 79, "magnetic_order": "ferromagnetic", "kind_of_order_is_decided_in_this_method": false}, "notes_on_the_results": {"notes": ["At Cs, F1 and F2, a coarser mesh of k-points may change the gradient by up to a quarter, or by 0.04 × 10²¹ V/m² where it is small.", "Where the asymmetry is near 1, Vzz's sign and axis say little.", "The remaining notes are on the crystal's structure and ground state.", "The magnetic order is undecided, since the lowest states are too close to rank with confidence.", "The crystal's carriers and moments are those of holes in its anions' p bands. A functional without exact exchange spreads such holes too far, and so can a hybrid on the same symmetric structure. A real crystal would probably trap them, on single anions or in bonds between two, and not be a magnetic metal."]}, "run_times": {"this_property": ["r²SCAN single point with electric field gradients, 2 runs (11 atoms, spin-polarised): 27 s (288 k-points) and 78 s (9×9×9 k-mesh) on 16 vCPUs."]}}